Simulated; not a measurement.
{"formula": "YAg3Te3", "space_group": "R-3", "property": "refractive index and optical absorption", "method": {"name": "r²SCAN+rVV10 by independent particles, moved to HSE06's gap, without excitons, local fields, phonons or spin–orbit coupling", "program": "dft", "known_error": "In our tests on 54 crystals with direct gaps over 1.2 eV, it missed the refractive index measured below the gap by 3% on average, while Abbe numbers were about a quarter too high, and absorption near the edge was often only half the measured."}, "notes": ["The onsets share the error of HSE06's gap. In our tests on 80 compounds of Cu or Ag, HSE06 missed the measured gap by 0.35 eV on average, and was usually too narrow.", "The remaining notes are on the crystal's structure and ground state.", "r²SCAN+rVV10 puts Cu's and Ag's filled d levels too high, so such a compound's gap is typically 0.6 to 1.1 eV too narrow, and can close.", "With spin–orbit coupling a gap in r²SCAN+rVV10 is usually too narrow, so it needn't be nearer the real one than the gap without."], "caution": "Some of these results are doubtful; see the notes after them.", "structure": {"cell": {"a": 7.726, "c": 21.998}, "sites": [["Ag", "18f", 0.0058, 0.3626, 0.3693], ["Y", "6c", 0, 0, 0.1677], ["Te", "18f", 0.0007, 0.3187, 0.5734]], "relaxed_in": "r²SCAN+rVV10", "starting_structure": "a calculated one from the Open Quantum Materials Database"}, "values": {"refractive_index_at_long_wavelengths": 3.11, "electronic_permittivity": 9.7, "refractive_index_at_589_nm": 3.83, "refractive_index_at_589_nm_by_polarisation": {"across c": 3.68, "along c": 4.15}, "birefringence_at_long_wavelengths": 0.172, "birefringence_at_589_nm": 0.476, "abbe_number": null, "onset_of_direct_absorption_at_1_per_μm_eV": 2.0, "onset_above_band_gap_eV": 0.23, "onset_of_direct_absorption_at_10_per_μm_eV": 2.38, "direct_absorption_at_589_nm_per_μm": 9.2, "efficiency_of_an_ideal_solar_cell_0.5_μm_thick_by_direct_absorption_percent": 21.9}, "ground_state": {"method": "r²SCAN+rVV10", "program": "dft", "energy_above_hull_meV_per_atom": 11, "magnetic_order": "none"}, "notes_on_the_results": {"notes": ["Every transition is moved up by 0.39 eV, which makes the least direct gap 1.77 eV, as in HSE06. That is also its band gap.", "The transition across r²SCAN+rVV10's least direct gap, at Γ, is allowed: its Kane energy 2|p|²/m is 1.57 eV, as a mean over polarisations (2.4 across c and 0.00 along c). That is summed over the 2 transitions within about 0.03 eV of the lowest.", "The polarisations' onsets lie close together: their spread, from where one reaches 1 per μm to where all do, is 0.07 eV.", "Up to 9 eV, the mean ε₂, smoothed, has a peak of 14 at 3.4 eV.", "Light of 589 nm lies above the direct gap, so the index there is the real part of a complex one, which we haven't tested and which can change fast with the wavelength. The mean index rises by 0.5346 from 656 to 486 nm, for an Abbe number of 5.3, which doesn't count, since the crystal absorbs at or near those wavelengths.", "The mean indices, the absorption, its onsets and the efficiency are from n and k averaged over the three principal polarisations, whose permittivities are the eigenvalues of the complex tensor. The electronic permittivity is the mean of those eigenvalues in the static limit, and so needn't be the mean index squared. At 589 nm the three polarisations have indices of 3.68, 3.68 and 4.15, and coefficients 4πk/λ of 1.2, 1.2 and 25 per μm. Where the polarisations differ much, a real film or powder can be far from their mean, depending on its grains' size and orientation.", "Sunlight (AM1.5G) offers 20.4 mA/cm² above the band gap of 1.77 eV, of which a film 500 nm thick on a mirror, with no reflection at its front, absorbs 16.2. With only the radiative loss of a perfect absorber with that gap, a film's efficiency would be 21.9%.", "Spin–orbit coupling, which is left out, narrows the least direct gap by 0.29 eV, and may move the onsets by as much. The absorption at 589 nm could then be much stronger."]}, "run_times": {"this_property": ["HSE06 single point with band energies (14 atoms, 50 k-points, bands at 3 k-points): 68 s on 16 vCPUs (AMD EPYC).", "r²SCAN+rVV10 single point with independent-particle optics, 2 runs (14 atoms, 4×4×4 k-mesh): 65 s (1 k-point for the optics, 32 empty bands) and 44 min (78 empty bands) on 4 vCPUs (AMD EPYC).", "Together these used 3.3 vCPU-hours."]}}